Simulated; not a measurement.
{"film": "amorphous Ga–Zn oxide (Ga:Zn = 2:1)", "defect": "one or two trapped holes", "series": "Trapped holes in amorphous Ga–Zn oxide (Ga:Zn = 2:1), from site to site", "method": "Plane-wave PAW DFT in our DFT code, at the one k-point (¼, ¼, ¼) and at the film's own fixed lattice. r²SCAN found the structures, with the middle of a smooth cutoff at 330 eV in the searches and then at 540 eV. HSE06, DD-PBE0 and HISS are single points at those structures, at 510 eV. DD-PBE0 has 1/ε∞ = 0.313 of exact exchange, by the film's calculated ε∞, and HISS is a double range-separated hybrid. An even number of electrons was relaxed without spin, and then tested for a lower magnetic state in r²SCAN, but not in the hybrids. \"HSE06, relaxed\" is no single point, but has each structure converged again in HSE06. At each charge DFT relaxed starting structures about the site. Where a first round of those gave a form of the wanted sort, with an even number of electrons, a learned potential proposed more. The lowest form of that sort was taken, which needn't be the lowest in the cell. Where hops were searched, it then settled, step by step, into any lower minimum that it reaches with its charge kept, either over less than 0.2 eV or, if that minimum is no hop away, by a way no higher than its lowest hop. The film wasn't annealed about it. No atom comes or goes, and charge 0 is the perfect film. At +2 two O are bonded, as a peroxide. The first starts lay within about 3.5 Å of the chosen O, and were followed wherever they relaxed to. At +1 one hole is trapped, within 4.2 Å of the chosen O, and may lie on other atoms. A single hole counts as trapped if two atoms have at least 0.45 of its spin in r²SCAN, by Hirshfeld's moments. r²SCAN tends to spread a hole, and to distort the film too little about it. It may find none where a hybrid would, and the hybrids' single points may bind one too weakly. That, or a missed form, would make the correlation energy U too low. So a hole was also relaxed in HSE06 directly, with the metals pushed back from one O near the defect, and the spin set there. It began from r²SCAN's lowest minimum, or from the form with no hole, and r²SCAN's starts may include its result. In \"HSE06, relaxed\", levels and comparisons between sites take the lower of the two forms, unless that hole went over 4.2 Å away. Where it's over 0.1 eV the lower, those comparisons leave out the other methods' values that involve this charge, as a film's means always do. They leave out those values in every method where HSE06's hole didn't stay at the defect, and r²SCAN's lies over 0.2 eV above one that spread or went elsewhere. A formation energy has the Fermi level at the same method's conduction edge and has Kumagai and Oba's correction for a charge's images. A level (q/q′) is the Fermi level at which those charges' lowest forms tie. Unless they say otherwise, levels are counted from the same method's conduction edge in the perfect cell, with its atoms at rest, so a positive one is in the band. The valence edge is that cell's highest filled level, and a level under it means that the holes would rather be in the band. Two charges' forms may lie at different places, and what is calculated from both then includes the energy of that move. The edges are from a 2×2×2 mesh through Γ. Electrons that spread over more than a quarter of the atoms are the band's, and give no value. Atoms' charges and spins, lengths and harmonic wavenumbers are r²SCAN's, the last with all but the defect's own atoms held. A free energy adds the ideal gases, those atoms' modes and an O₂'s spin states, less the chosen O's three modes for each O of the film that those atoms include or replace, and no other change in the film's vibrations or edges. To see whether the glass itself had relaxed, each of r²SCAN's forms was undone and relaxed, which can miss a gain. A form one hop away wasn't, and may include one. It's the end of a hop that was recorded, and others may end lower. In, Ga and Zn count as bonded to O, F or N within 2.65, 2.35 and 2.5 Å, and to Cl within 0.35 more. Two anions are bonded within 2.1 Å, or 2.3 with Cl. A metal's count of O leaves out an added O₂. Its bond to O is broken or made if it passes that length by 0.15 Å on both sides. Coordinates are in Å from the middle of the defect's anions, or from the O that has most of a lone hole, as are a form's distances to the chosen site and to other forms. The film's change leaves out any atom that is added or taken out, with its bonds.", "film's_making": "The film is modelled by 8 cubic, periodic and stoichiometric cells of 168 atoms, with no surface and no hydrogen of their own. A learned potential cooled each from a melt, at 10 K/ps from 1,900 to 700 K, at no pressure. r²SCAN relaxed the cells to zero pressure, though a cube keeps a shear stress of about 1 GPa, and aged them: it put a vacancy (neutral, and +2) or a proton at each O, or a hydride beside each metal atom, relaxed, undid that and relaxed again, and kept any form that was over 0.04 eV lower with no O–O or metal–metal bond. A wider search can still find lower ones. A sputtered or ALD film isn't made so, and its structure may differ.", "known_errors": "At 30 sites of ten such defects in three compositions, r²SCAN's search was repeated with up to twice the starts and other random shakes. Of their 55 forms, 51 kept their energy within 0.05 eV. The other four differed by 0.3 to 0.5 eV (20 to 35% of r²SCAN's mean gap), two each way, so a search can miss a lower form. In cells four times as large, relaxed again in r²SCAN at the lower cutoff and with no new search, 55 formation energies moved by 0.13 eV, and 39 levels by 0.12 (root mean squares; both about 9% of that gap). Those of charged added O, of two holes and of two trapped electrons moved by up to 0.5. One lone hole spread further there. At the same structures, 16 r²SCAN levels differed in VASP by 0.04 eV, and 47 formation energies by 0.08 (root mean squares; 3 and 6% of that gap). From each method's conduction edge, 27 two-electron levels of added O, and of N, F or Cl in an O's place, lay on average 0.60 eV higher in r²SCAN than in the RPA with G₀W₀'s edge, and 0.42 higher in HSE06 (20 and 14% of G₀W₀'s gap). DD-PBE0's and HISS's differed from the RPA's by 2 and 4% of it (root mean squares).", "lab_check": "No energy or level of this defect in an amorphous film was compared with a measurement, so those and their trends with composition are unchecked. We found no sound measured energy of a peroxide of In, Ga or Zn. In crystals, the enthalpies of making Li₂O₂, SrO₂ and BaO₂ from their metals' oxides and O₂ were compared with measured ones, at 298 K and with r²SCAN's harmonic modes. HSE06's were too high by 0.29 eV for each added O (a root mean square; 49% of their size), which misses our bar of 0.2 eV, DD-PBE0's by 49%, HISS's by 41% and r²SCAN's by 27%. HSE06's changes between metals were off by 17% of the measured changes, within our bar of 50%. In crystalline β-Ga₂O₃ a spin resonance is put down to a hole that traps itself on one O, though that is disputed. r²SCAN's search found none there, which is a miss. HSE06's direct relaxation was added after that, and so doesn't count, but traps one, with its level 0.14 eV (3% of the gap) over the valence edge. HSE06's gap of amorphous InGaZnO₄ is 21% under measured ones, and DD-PBE0's and HISS's are 8 to 9% over.", "cell": {"atoms": "Ga48 Zn24 O96", "side_Å": 12.94, "film's_density_g/cm³": 5.08}, "site": "cell 8, site 112, an O that was chosen for having the largest share of its cell's highest filled level in r²SCAN", "that_O_in_the_perfect_film": {"its_metals_(and_how_many_O_each_has)": "Ga at 1.85 Å (4 O), Zn at 1.91 Å (4 O), Zn at 1.94 Å (4 O)", "Bader_charge_e": -1.3, "electron's_potential_energy_over_the_mean_at_O_eV": 0.7, "atoms_within_3.5_Å_of_it_xyz": "O 0.00 0.00 0.00; Ga 1.37 -1.23 0.16; Zn -1.68 -0.61 -0.67; Zn -0.48 1.28 1.37; O 2.55 -0.41 1.38; O 1.44 1.63 -2.03; O -0.84 2.85 0.30; O 0.69 -2.79 0.88; O 2.52 -1.20 -1.25; Ga 1.79 -0.11 -2.48; Zn -0.05 2.72 -1.46; O -2.31 -2.10 0.34; O -2.07 0.61 2.35; O 0.09 -1.02 3.08; Ga 1.61 0.04 2.84; O -2.15 -0.22 -2.53; O 0.92 1.75 2.77"}, "cell's_gap_eV": {"r²SCAN": 2.05, "HSE06": 3.3, "DD-PBE0": 4.65, "HISS": 4.25, "HSE06, relaxed": 3.33}, "calculated_static_permittivity_in_the_correction": 10.4, "charges": [{"charge": "+2", "starting_structures": "51, of which 2 shared their charge with a band, or had no bond to hold it", "it_is": "a peroxide ion", "bonds": ["O–O at 1.497 Å"], "its_anions": [{"atom": "O", "its_metals_(and_how_many_O_each_has)": "Ga at 1.94 Å (4 O), Zn at 2.04 Å (4 O)", "Bader_charge_e": -0.71}, {"atom": "O", "its_metals_(and_how_many_O_each_has)": "Ga at 2.05 Å (4 O), Zn at 2.06 Å (4 O), Zn at 2.33 Å (4 O)", "Bader_charge_e": -0.71}], "from_the_chosen_site_Å": 1.04, "film's_change": {"furthest_move": "O by 1.24 Å", "move_over_0.5_Å": "1 O and 1 Ga", "bonds_broken": "1 Ga–O"}, "atoms_within_3.5_Å_xyz": "O 0.29 0.41 -0.55; O -0.29 -0.41 0.55; Ga 1.29 -0.80 -1.69; Ga 1.14 -1.82 0.97; Zn -0.53 2.28 -0.64; Zn -2.16 -1.12 0.05; Zn -0.98 0.97 2.30; O 2.15 -1.83 -0.50; O -1.24 2.46 1.15; O 2.13 -0.79 2.14; O -2.59 -0.69 -1.77; O 0.17 -2.01 -2.51; O 1.17 3.21 -0.32", "its_own_atoms'_wavenumbers_cm⁻¹": [825, 574, 429, 311, 263, 194], "formation_energy_eV": {"r²SCAN": 4.91, "HSE06": 5.47, "DD-PBE0": 6.68, "HISS": 6.48, "HSE06, relaxed": 5.48}, "of_which_the_images'_correction_in_r²SCAN_eV": 0.58}, {"charge": "+1", "starting_structures": "11", "atoms_with_at_least_0.1_of_the_hole's_spin": [{"atom": "O", "its_metals_(and_how_many_O_each_has)": "Ga at 1.83 Å (5 O), Zn at 1.91 Å (4 O), Zn at 1.96 Å (4 O)", "Bader_charge_e": -1.14, "spin": 0.25}, {"atom": "O", "its_metals_(and_how_many_O_each_has)": "Ga at 1.87 Å (4 O), Zn at 1.88 Å (4 O), Zn at 1.99 Å (4 O)", "Bader_charge_e": -1.16, "spin": 0.24, "from_the_first_Å": 2.97}, {"atom": "O", "its_metals_(and_how_many_O_each_has)": "Zn at 1.95 Å (4 O), Zn at 1.99 Å (4 O), Zn at 2.01 Å (4 O), Ga at 2.14 Å (5 O)", "Bader_charge_e": -1.22, "spin": 0.12, "from_the_first_Å": 2.65}], "from_the_chosen_site_Å": 3.1, "film's_change": {"furthest_move": "Ga by 0.25 Å"}, "atoms_within_3.5_Å_xyz": "O 0.00 0.00 0.00; Ga 0.78 -1.53 0.62; Zn 0.53 1.51 -1.03; Zn -1.53 -0.89 -0.84; O -1.21 -2.29 0.55; O -1.15 2.58 -0.75; O 2.18 1.99 -0.27; O -0.72 -1.05 -2.69; O 1.14 -2.63 -0.87; O 2.86 -0.78 0.57; O 1.10 -1.78 2.40; O -3.08 0.07 -1.14; O 0.18 2.68 2.02; O 0.10 1.86 -2.86", "formation_energy_eV": {"r²SCAN": 2.26, "HSE06": 3.12, "DD-PBE0": 3.87, "HISS": 3.86, "HSE06, relaxed": 2.95}, "of_which_the_images'_correction_in_r²SCAN_eV": 0.14, "the_hole_as_it_relaxed_in_HSE06_directly,_with_that_method's_lengths_and_spins": {"atoms_with_at_least_0.1_of_the_hole's_spin": [{"atom": "O", "its_metals_(and_how_many_O_each_has)": "Zn at 2.00 Å (4 O), Ga at 2.02 Å (4 O), Zn at 2.13 Å (4 O)", "spin": 0.82}], "from_the_chosen_site_Å": 0.2, "from_the_other_charges'_forms_Å": {"+2": 1.2}, "film's_change": {"furthest_move": "O by 0.42 Å", "bonds_made": "1 Zn–O"}, "formation_energy_eV": {"HSE06, relaxed": 2.95}}}], "between_the_charges'_forms_in_r²SCAN_Å": {"+2 and +1": 3.9}, "levels_from_the_conduction_edge_eV": {"(+2/0)": {"r²SCAN": -2.45, "HSE06": -2.74, "DD-PBE0": -3.34, "HISS": -3.24, "HSE06, relaxed": -2.74}, "(+2/+1)": {"r²SCAN": -2.65, "HSE06": -2.35, "DD-PBE0": -2.81, "HISS": -2.62, "HSE06, relaxed": -2.53}, "(+1/0)": {"r²SCAN": -2.26, "HSE06": -3.12, "DD-PBE0": -3.87, "HISS": -3.86, "HSE06, relaxed": -2.95}}, "those_levels_over_the_valence_edge_eV": {"(+2/0)": {"r²SCAN": -0.4, "HSE06": 0.57, "DD-PBE0": 1.31, "HISS": 1.01, "HSE06, relaxed": 0.6}, "(+2/+1)": {"r²SCAN": -0.6, "HSE06": 0.96, "DD-PBE0": 1.84, "HISS": 1.62, "HSE06, relaxed": 0.8}, "(+1/0)": {"r²SCAN": -0.2, "HSE06": 0.18, "DD-PBE0": 0.79, "HISS": 0.39, "HSE06, relaxed": 0.39}}, "correlation_energy_U,_the_second_electron's_level_less_the_first's_eV": {"r²SCAN": 0.4, "HSE06": -0.78, "DD-PBE0": -1.05, "HISS": -1.23, "HSE06, relaxed": -0.41}, "notes": ["In r²SCAN the level (+2/0) is under the valence edge, so that charge's holes would rather be in the band.", "In r²SCAN the level (+2/+1) is under the valence edge, so that charge's holes would rather be in the band.", "In r²SCAN the level (+1/0) is under the valence edge, so that charge's holes would rather be in the band."], "note_on_the_runs": "A run of rough relaxations has up to four, with the time of all and the steps of the longest.", "run_times": ["rough r²SCAN relaxations of a search, in our DFT code, 27 runs (168 atoms): 102 to 1,630 s each on 4 vCPUs (AMD EPYC, Intel Xeon).", "relaxations with a learned potential, and not DFT (168 atoms): 7 s on one shared H100.", "r²SCAN relaxation and single point, in our DFT code, 3 runs (168 atoms): 240 to 1,794 s each on 8 vCPUs (Intel Xeon).", "single points in HSE06, DD-PBE0, HISS, with the search for lower states, in our DFT code, 3 runs (168 atoms): 42 to 149 s each on one H100.", "HSE06 relaxation and single point, in our DFT code, 4 runs (168 atoms): 20 to 81 s each on one H100.", "r²SCAN force constants by finite differences, in our DFT code, 2 runs (168 atoms): 373 to 483 s each on 8 vCPUs (AMD EPYC, Intel Xeon).", "single points in r²SCAN, HSE06, DD-PBE0, HISS, with the search for lower states, in our DFT code (168 atoms): 124 s on one H100.", "single points in HSE06, with the search for lower states, in our DFT code (168 atoms): 38 s on one H100."]}